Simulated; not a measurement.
{"title": "First ligand exchange, on hydroxylated monoclinic ZrO₂(-111), with 4.5 bridging OH per nm²: AlEt₃ monomer binds at O–H and loses Et as C₂H₆", "sort": "first ligand exchange", "process": "Steps of this sort occur in a precursor's half-cycle of atomic layer deposition. These molecules and this surface are one of many combinations that were calculated for comparison, and need not be a working process.", "equation": "O–H* + AlEt₃ → O–AlEt₂* + C₂H₆", "notation": "A star marks what is bound to the surface. Et is ethyl. AlEt₃ arrives as a monomer. Such compounds can form dimers or chains, and the energies leave out what it takes to part those.", "surface": "hydroxylated monoclinic ZrO₂(-111), with 4.5 bridging OH per nm²", "molecules": ["AlEt₃, triethylaluminium", "C₂H₆, ethane"], "series": [{"series": "on several surfaces: AlEt₃ monomer binds at X–H and loses Et as C₂H₆", "what_changes": "the surface", "here": "hydroxylated monoclinic ZrO₂(-111), with 4.5 bridging OH per nm²"}, {"series": "on hydroxylated monoclinic ZrO₂(-111), with 4.5 bridging OH per nm²: AlL₃ binds at O–H and loses L as HL", "what_changes": "the ligand L", "here": "Et (monomer)"}, {"series": "on hydroxylated monoclinic ZrO₂(-111), with 4.5 bridging OH per nm²: AlEt₃ monomer loses one Et after another, the first as it arrives from the gas", "what_changes": "the number of ligands already lost", "here": 0}], "method": {"slab": "The slab was cut from the bulk crystal, with 3 trilayers, of which the lowest is held. Water was split on it, at places that were sought with the learned potential PET-MAD and ranked in r²SCAN+rVV10. Its back has the same ending, which is held too. The cell has r²SCAN+rVV10's own lattice constants. Every OH bridges two Zr, whereas half of those on the like face of HfO₂ are terminal, so the two differ in their sites as well as their cation. For this record DFT relaxed all but the 45 held atoms of the slab's 126 (Zr₃₆H₁₂O₇₈), in a periodic cell of 11.97 by 12.18 Å at 114° (1.33 nm²) that is 27.5 Å high. Any DFT that went into making the slab beforehand, as for its lattice constants, was done in our DFT code, another plane-wave PAW code.", "dft": "Plane-wave PAW DFT in VASP 6.6.1, with a cutoff of 500 eV, the Γ point alone, Gaussian smearing of 0.01 eV and a dipole correction. Each gas is one molecule in a box, at the same cutoff. The PAW datasets are VASP's Al, C_GW_new, H_GW, O_GW_new and Zr_sv_GW, whose projectors are applied in real space on slabs. Structures were converged on r²SCAN+rVV10's own forces, to 0.03 eV/Å unless a doubt says otherwise, by our optimiser, in which a learned potential only chooses the next point. Each energy is then a single point from a fresh start, with its total moment held at a whole number. Where a closed shell on a slab had orbitals that polarise easily, or a narrow gap, a start with opposed moments was tried too, and a triplet if that won, if the gap was narrow or, in r²SCAN+rVV10, if one atom had filled and empty levels close together. A molecule with a small gap was tried at other total moments. Other methods began from r²SCAN+rVV10's moments, and on a slab kept an open shell's total. The lowest state is given, and that search can miss a lower one. The values in HSE06-D3(BJ), rev-vdW-DF2 and RPBE are such single points on r²SCAN+rVV10's structures, and not those methods' own minima or saddles. RPBE has no dispersion term, so can put a state that dispersion binds, as it does a large adsorbed molecule, far too high. Short launches in RPBE start each run, seed its spins, and print the charges of r²SCAN+rVV10's orbitals, which they then hold still. Their energies and forces, of which VASP can warn, aren't used.", "search": "Paths were searched with the potential PET-MAD (PET-MAD-S 1.6, learned from r²SCAN without spin), with D3(BJ) added. From 22 choices of reacting atoms it relaxed 224 poses with the bonds half made, tried to climb from 32 of them to saddles, and drove the bonds from 20 other starts, and found 51 paths, repeats included. The choices were of these sorts: at an OH bonded to two Zr, with that group's own hydrogen; at an O atom bonded to three Zr, with the proton of a neighbour, an OH bonded to two Zr; at an OH bonded to two Zr, with that group's own hydrogen, from a start that also touches an O atom bonded to three Zr. A second learned potential made 192 further searches for saddles and relaxed 200 poses of the adsorbed gas. The path that is given began as the second potential's proposal. 9 of the lowest paths were then tried in DFT. The record gives one that runs downhill from the gas if there is one, and otherwise the lowest, preferring those without side reactions. Each saddle has a negative curvature in DFT, and was followed down on both sides. A lower path, or another reaction altogether, may exist. Any barrier between the gas and the path's start wasn't searched for in DFT.", "zero_point_terms": "They are harmonic, from the vibrations of 18 atoms at and around the reacting bonds, with all the others held. Each is for r²SCAN+rVV10's own states, and needn't suit a method whose value is between others. None is given for a value whose free molecule isn't wholly among those atoms. DFT's are from central differences of 0.03 Å, which soften the turning of an X–H, so that a free H₂'s or HF's reads up to about 200i cm⁻¹. "}, "known_errors": ["This sort of step missed our check against measurements. Against 4 measured apparent activation energies, of silanes with silica's OH and of water with Al–CH₃, with zero-point terms added, r²SCAN+rVV10 was off by 0.27 eV on average (31% of their mean size), and too low in 2. On the same structures the error was 0.26 eV (30%) in HSE06-D3(BJ), 0.28 eV (33%) in rev-vdW-DF2, 0.48 eV (56%) in RPBE. Of 5 differences over 0.3 eV between those cases, r²SCAN+rVV10 had the right sign in 3, and was off by 0.45 eV (55%) on average. One reference was measured in supercritical CO₂, and one is our slope through two measured rates. No barrier of a metal precursor, or on a nitride, was checked. As a rough test of energies, one molecule's ligand exchanges in r²SCAN+rVV10 released this share of a whole cycle's measured heat, which includes the film's condensation: 72% for Al₂O₃. These checks, and any counts of repeated searches, are from calculations in our DFT code, another code. On our DFT code's structures for 81 cases, VASP's barriers and energies differed from that code's by a mean 0.016 eV in r²SCAN+rVV10 (1.4% of their mean size), by 0.009 eV or less in HSE06-D3(BJ) and RPBE (under 1%), and by 0.031 eV in rev-vdW-DF2 (3%). In the 38 quickest of 64 cases that were repeated whole, r²SCAN+rVV10's values differed by a median 0.013 eV (1%). But three of those searches ended with another path or site, and had values up to fourfold, or 1.5 eV, apart.", "In 97 random steps of this kind, searched with one potential, a second search with twice the tries found a path more than 0.1 eV lower, or one with no barrier, in 16, where barriers averaged 0.9 eV. Three slower ones hadn't ended, and neither search can find a mechanism that wasn't among its routes.", "In our DFT code, a finer k-mesh moved barriers and reaction energies by under 0.01 eV on average (under 1%), and by 0.17 eV at most.", "Energies are electronic ones, extrapolated to no smearing, with no zero-point, thermal or entropy terms and no spin–orbit coupling. They hold for this slab and coverage, and the slab's size wasn't varied for this case."], "reacting_bonds": {"site_and_mechanism": "at an OH bonded to two Zr, with that group's own hydrogen", "bonds_to_form": ["H126–C129", "Al127–O118"], "bonds_to_break": ["O118–H126", "Al127–C129"]}, "outcome": "One saddle was found on the path.", "values": [{"quantity": "barrier", "definition": "The energy of the saddle less that of the path's start.", "eV": {"r²SCAN+rVV10": 0.53, "HSE06-D3(BJ)": 0.54, "rev-vdW-DF2": 0.57, "RPBE": 0.8}, "agreement": "The slab's 3 methods with dispersion span 0.04 eV, or 8% of r²SCAN+rVV10's value.", "zero_point_term_to_add_eV": {"r²SCAN+rVV10": -0.09}}, {"quantity": "saddle's energy from the gas", "definition": "The energy of the saddle less that of the reactants apart. It's negative where the saddle lies below the gas's level.", "eV": {"r²SCAN+rVV10": -1.7, "HSE06-D3(BJ)": -1.86, "rev-vdW-DF2": -1.32, "RPBE": 0.4}, "agreement": "The slab's 3 methods with dispersion agree on the sign, and span 0.54 eV, or 32% of r²SCAN+rVV10's value. RPBE, without dispersion, has the opposite sign to r²SCAN+rVV10."}, {"quantity": "reverse barrier", "definition": "The energy of the saddle less that of the path's end.", "eV": {"r²SCAN+rVV10": 1.97, "HSE06-D3(BJ)": 2.04, "rev-vdW-DF2": 1.98, "RPBE": 2.37}, "agreement": "The slab's 3 methods with dispersion span 0.07 eV, or 4% of r²SCAN+rVV10's value.", "zero_point_term_to_add_eV": {"r²SCAN+rVV10": -0.11}}, {"quantity": "adsorption energy", "definition": "The energy of the path's start less that of the reactants apart. It's negative where the gas binds. The value includes a change of the surface's own, in which Zr105–O118 parted. Only places near the reacting sites were searched.", "eV": {"r²SCAN+rVV10": -2.23, "HSE06-D3(BJ)": -2.4, "rev-vdW-DF2": -1.89, "RPBE": -0.4}, "agreement": "The slab's 3 methods with dispersion agree on the sign, and span 0.51 eV, or 23% of r²SCAN+rVV10's value. RPBE, without dispersion, has the same sign as r²SCAN+rVV10."}, {"quantity": "reaction energy", "definition": "The energy of the products apart less that of the reactants apart. It's negative where the step releases energy. The surface after was relaxed from this path's end, and may not be in its lowest form.", "eV": {"r²SCAN+rVV10": -3.43, "HSE06-D3(BJ)": -3.61, "rev-vdW-DF2": -3.09, "RPBE": -2.12}, "agreement": "The slab's 3 methods with dispersion agree on the sign, and span 0.52 eV, or 15% of r²SCAN+rVV10's value. RPBE, without dispersion, has the same sign as r²SCAN+rVV10."}, {"quantity": "reaction energy before anything leaves", "definition": "The energy of the path's end less that of the reactants apart.", "eV": {"r²SCAN+rVV10": -3.67, "HSE06-D3(BJ)": -3.89, "rev-vdW-DF2": -3.3, "RPBE": -1.97}, "agreement": "The slab's 3 methods with dispersion agree on the sign, and span 0.59 eV, or 16% of r²SCAN+rVV10's value. RPBE, without dispersion, has the same sign as r²SCAN+rVV10."}, {"quantity": "desorption energy of what leaves", "definition": "The energy of the products apart less that of the path's end. It includes the surface's relaxation afterwards, and no barrier to it was searched for.", "eV": {"r²SCAN+rVV10": 0.23, "HSE06-D3(BJ)": 0.28, "rev-vdW-DF2": 0.2, "RPBE": -0.14}, "agreement": "The slab's 3 methods with dispersion agree on the sign, and span 0.08 eV, or 35% of r²SCAN+rVV10's value. RPBE, without dispersion, has the opposite sign to r²SCAN+rVV10.", "zero_point_term_to_add_eV": {"r²SCAN+rVV10": -0.01}}], "rate_constants": {"about": "log₁₀ of rates in s⁻¹ over one saddle at one site, by harmonic transition-state theory. Each takes its method's energies, and r²SCAN+rVV10's quantum vibrations of the atoms that the zero-point terms cover, with those under 50 cm⁻¹ raised to that. The spread is that of the methods with dispersion. It isn't the whole error, since tunnelling, other paths, anharmonic motion and the other atoms' entropy are left out. None is given where a barrier is too low for the theory, or from a molecule that the method binds by under 3kT. They haven't been checked against measurements, and aren't rates of growth or etching.", "tables": [{"of": "From the path's start over the saddle. The molecule can desorb instead, so this doesn't rank gases by how readily they react.", "rates": [{"celsius": 100, "log10_per_second": {"r²SCAN+rVV10": 6.1, "HSE06-D3(BJ)": 6.0, "rev-vdW-DF2": 5.7, "RPBE": 2.5}, "spread_in_decades": 0.4}, {"celsius": 200, "log10_per_second": {"r²SCAN+rVV10": 7.4, "HSE06-D3(BJ)": 7.3, "rev-vdW-DF2": 7.1, "RPBE": 4.6}, "spread_in_decades": 0.3}, {"celsius": 300, "log10_per_second": {"r²SCAN+rVV10": 8.2, "HSE06-D3(BJ)": 8.2, "rev-vdW-DF2": 8.0, "RPBE": 5.9}, "spread_in_decades": 0.2}, {"celsius": 400, "log10_per_second": {"r²SCAN+rVV10": 8.8, "HSE06-D3(BJ)": 8.8, "rev-vdW-DF2": 8.6, "RPBE": 6.8}, "spread_in_decades": 0.2}]}, {"of": "Backwards from the path's end over the saddle. The molecule can desorb instead, so this doesn't rank gases by how readily they react.", "rates": [{"celsius": 100, "log10_per_second": {"r²SCAN+rVV10": -14.1, "HSE06-D3(BJ)": -15.1, "rev-vdW-DF2": -14.2, "RPBE": null}, "spread_in_decades": 1.0}, {"celsius": 200, "log10_per_second": {"r²SCAN+rVV10": -8.9, "HSE06-D3(BJ)": -9.6, "rev-vdW-DF2": -9.0, "RPBE": null}, "spread_in_decades": 0.7}, {"celsius": 300, "log10_per_second": {"r²SCAN+rVV10": -5.5, "HSE06-D3(BJ)": -6.1, "rev-vdW-DF2": -5.5, "RPBE": null}, "spread_in_decades": 0.6}, {"celsius": 400, "log10_per_second": {"r²SCAN+rVV10": -3.0, "HSE06-D3(BJ)": -3.6, "rev-vdW-DF2": -3.1, "RPBE": null}, "spread_in_decades": 0.6}]}]}, "notes": ["A separate search over sites and conformers found no product of this equation alone that lies more than 0.05 eV below this path's.", "HSE06-D3(BJ)'s exact exchange is on VASP's coarser grid (PRECFOCK = Fast). "], "states": {"about": "All of these are r²SCAN+rVV10's, unless a key names another method. An atom's number is its place in the cell, and a bonded neighbour is any atom within about 1.3 times the sum of the covalent radii, which at a saddle can be a mere contact. Energies count from the surface before the step, with any arriving gas far away. An imaginary wavenumber is from DFT's curvature along a direction that the optimiser's model gave, so its size is roughly a lower limit. Stiff vibrations are the harmonic ones above 1300 cm⁻¹, of the atoms around the reacting bonds alone. A slab's gap and edges are those of the whole thin slab at its k-points, surface states and underside included, so they aren't the material's own. Where a molecule has no bound empty level, its LUMO is a state of its box. The dipole is the whole cell's, and is positive where its positive end is on top. Bader's charges are from VASP's smooth valence density, in basins that critic2 found, and in tests lay up to 0.23 e from those of our DFT code (about 6% of Si's, and 10% of H's). ", "in_order": [{"state": "the surface before the step", "is": "a minimum", "lengths_Å": {"O118–H126": 0.97}, "stiff_vibrations_per_cm": [3744], "bonded_neighbours_Å": {"O118": "H126 0.97, Zr98 2.19, Zr105 2.36", "H126": "O118 0.97"}, "bader_charges_e": {"O118": -1.33, "H126": 0.62}, "gap_eV": {"r²SCAN+rVV10": 4.43, "HSE06-D3(BJ)": 5.54}, "band_edges_from_the_vacuum_eV": {"r²SCAN+rVV10": {"highest_filled": -6.53, "lowest_empty": -2.1}, "HSE06-D3(BJ)": {"highest_filled": -7.23, "lowest_empty": -1.68}}, "dipole_e_Å": 0.0}, {"state": "the arriving gas", "is": "a molecule of AlC₆H₁₅", "lengths_Å": {"Al127–C129": 1.96}, "bonded_neighbours_Å": {"Al127": "C136 1.96, C143 1.96, C129 1.96", "C129": "H133 1.10, H134 1.10, C128 1.53, Al127 1.96"}, "bader_charges_e": {"Al127": 2.22, "C129": -0.65}, "homo_lumo_gap_eV": {"r²SCAN+rVV10": 5.05, "HSE06-D3(BJ)": 5.73}}, {"state": "the path's start", "is": "a minimum", "energy_eV": -2.23, "lengths_Å": {"H126–C129": 2.77, "Al127–O118": 1.87, "O118–H126": 0.96, "Al127–C129": 2.0}, "bonded_neighbours_Å": {"O118": "H126 0.96, Al127 1.87, Zr98 2.16", "H126": "O118 0.96", "Al127": "O118 1.87, C129 2.00, C136 2.01, C143 2.03", "C129": "H133 1.10, H134 1.10, C128 1.54, Al127 2.00"}, "bader_charges_e": {"O118": -1.42, "H126": 0.63, "Al127": 2.33, "C129": -0.54, "sum over the atoms from the gas": 0.06}, "gap_eV": {"r²SCAN+rVV10": 2.91, "HSE06-D3(BJ)": 3.88}, "dipole_e_Å": -0.35, "other_bonds_since_the_reactants": "Zr102–C136 and Zr105–H148 formed, and Zr105–O118 parted"}, {"state": "the saddle", "is": "a saddle", "energy_eV": -1.7, "lengths_Å": {"H126–C129": 1.58, "Al127–O118": 1.88, "O118–H126": 1.09, "Al127–C129": 2.23}, "angles_deg": {"O118–H126–C129": 153, "Al127–C129–H126": 55, "H126–O118–Al127": 72, "C129–Al127–O118": 78}, "imaginary_wavenumber_per_cm": 744, "bonded_neighbours_Å": {"O118": "H126 1.09, Al127 1.88, Zr98 2.06", "H126": "O118 1.09, Al127 1.86", "Al127": "H126 1.86, O118 1.88, O108 1.97, C136 2.01, C143 2.07, C129 2.23", "C129": "H133 1.10, H134 1.10, C128 1.53, Al127 2.23"}, "bader_charges_e": {"O118": -1.44, "H126": 0.56, "Al127": 2.37, "C129": -0.47}, "gap_eV": {"r²SCAN+rVV10": 2.79, "HSE06-D3(BJ)": 3.69}, "dipole_e_Å": -0.31, "other_bonds_since_the_reactants": "Zr102–C136, Zr105–C143, Zr105–H148 and O108–Al127 formed, and Zr105–O118 parted"}, {"state": "the path's end", "is": "a minimum", "energy_eV": -3.67, "lengths_Å": {"H126–C129": 1.09, "Al127–O118": 1.75, "O118–H126": 2.89, "Al127–C129": 4.49}, "bonded_neighbours_Å": {"O118": "Al127 1.75, Zr98 1.96", "H126": "C129 1.09", "Al127": "O118 1.75, O108 1.82, C136 1.97, C143 2.04", "C129": "H134 1.09, H133 1.09, H126 1.09, C128 1.52"}, "bader_charges_e": {"O118": -1.42, "H126": -0.04, "Al127": 2.36, "C129": 0.07}, "gap_eV": {"r²SCAN+rVV10": 3.7, "HSE06-D3(BJ)": 4.66}, "dipole_e_Å": -0.15, "other_bonds_since_the_reactants": "Zr105–C143, Zr105–H148 and O108–Al127 formed, and Zr105–O118 parted"}, {"state": "the surface after the step", "is": "a minimum", "lengths_Å": {"Al127–O118": 1.75}, "stiff_vibrations_per_cm": [1428, 1437, 2943, 2950, 2971, 3010], "bonded_neighbours_Å": {"O118": "Al127 1.75, Zr98 1.96", "Al127": "O118 1.75, O108 1.82, C136 1.97, C143 2.04"}, "bader_charges_e": {"O118": -1.42, "Al127": 2.37}, "gap_eV": {"r²SCAN+rVV10": 3.7, "HSE06-D3(BJ)": 4.66}, "band_edges_from_the_vacuum_eV": {"r²SCAN+rVV10": {"highest_filled": -6.05, "lowest_empty": -2.36}, "HSE06-D3(BJ)": {"highest_filled": -6.64, "lowest_empty": -1.98}}, "dipole_e_Å": -0.16, "other_bonds_since_the_reactants": "Zr105–C143, Zr105–H148 and O108–Al127 formed, and Zr105–O118 parted"}, {"state": "the leaving gas", "is": "a molecule of C₂H₆", "lengths_Å": {"H126–C129": 1.09}, "bonded_neighbours_Å": {"H126": "C129 1.09", "C129": "H134 1.09, H126 1.09, H133 1.09, C128 1.52"}, "bader_charges_e": {"H126": -0.03, "C129": 0.1}, "homo_lumo_gap_eV": {"r²SCAN+rVV10": 8.33, "HSE06-D3(BJ)": 8.75}}]}, "structures": {"about": "Positions in Å of the reacting groups and the atoms that hold them, with the vacuum along +z. The slab is periodic in its plane, so two bonded atoms may be printed a cell apart. The minima and saddles are r²SCAN+rVV10's.", "the path's start": "Zr98 -3.59 9.44 14.31; Zr102 -1.07 7.02 14.45; Zr105 -0.56 10.99 14.74; O108 -1.53 9.09 14.88; O118 -3.51 9.26 16.46; H126 -4.33 9.35 16.95; Al127 -2.00 9.21 17.57; C128 -3.75 7.61 19.27; C129 -2.94 8.92 19.30; H130 -4.58 7.65 18.55; H131 -3.13 6.75 18.97; H132 -4.20 7.34 20.24; H133 -2.22 8.87 20.13; H134 -3.62 9.74 19.58; C135 -0.06 7.05 18.46; C136 -0.82 7.61 17.25; H137 0.61 7.81 18.87; H138 -0.75 6.77 19.26; H139 0.54 6.17 18.22; H140 -0.07 7.90 16.49; H141 -1.45 6.79 16.86; C142 -2.03 12.10 18.19; C143 -1.09 11.02 17.64; H144 -2.75 12.43 17.43; H145 -2.60 11.72 19.04; H146 -1.50 13.00 18.53; H147 -0.37 10.74 18.44; H148 -0.39 11.55 16.96", "the saddle": "Zr98 -3.66 9.43 14.36; Zr102 -1.05 6.98 14.44; Zr105 -0.55 11.01 14.77; O108 -1.50 9.05 15.03; O118 -3.62 9.06 16.38; H126 -3.63 9.06 17.47; Al127 -1.84 9.06 16.97; C128 -3.42 7.36 19.15; C129 -2.96 8.80 18.88; H130 -4.38 7.15 18.67; H131 -2.70 6.63 18.76; H132 -3.55 7.15 20.22; H133 -2.06 9.03 19.47; H134 -3.71 9.49 19.30; C135 0.13 7.43 18.58; C136 -0.62 7.49 17.24; H137 0.69 8.35 18.77; H138 -0.56 7.29 19.42; H139 0.85 6.60 18.62; H140 0.18 7.55 16.47; H141 -1.12 6.52 17.10; C142 -2.12 11.90 18.05; C143 -1.09 10.94 17.43; H144 -2.68 12.43 17.28; H145 -2.83 11.36 18.67; H146 -1.65 12.66 18.69; H147 -0.48 10.50 18.24; H148 -0.31 11.59 16.97", "the path's end": "Zr98 -3.69 9.43 14.44; Zr102 -1.04 6.95 14.40; Zr105 -0.53 11.03 14.75; O108 -1.37 8.99 15.05; O118 -3.57 9.23 16.39; H126 -4.57 7.42 18.41; Al127 -1.87 9.14 16.80; C128 -4.39 5.27 18.72; C129 -4.75 6.67 19.19; H130 -5.02 4.96 17.88; H131 -3.34 5.23 18.38; H132 -4.50 4.53 19.52; H133 -4.17 6.96 20.06; H134 -5.81 6.73 19.46; C135 0.24 7.68 18.28; C136 -1.22 7.57 17.81; H137 0.89 8.01 17.46; H138 0.35 8.42 19.08; H139 0.64 6.73 18.66; H140 -1.34 6.66 17.21; H141 -1.88 7.38 18.67; C142 -2.29 11.69 18.13; C143 -1.14 10.93 17.46; H144 -2.87 12.26 17.38; H145 -3.00 11.02 18.62; H146 -1.94 12.41 18.88; H147 -0.48 10.49 18.23; H148 -0.47 11.69 17.02"}, "run_times": ["search for the step's paths with the learned potential PET-MAD and D3(BJ) (148 atoms): 5,988 s on 16 vCPUs (AMD EPYC).", "first guesses at the step's saddles with the learned potential PET-MAD and D3(BJ) (148 atoms): 589 s on 16 vCPUs (AMD EPYC).", "searches for saddles and their ends with a learned potential, and not DFT, 3 runs (148 atoms): 45 to 170 s each on one shared H100.", "turning groups about their bonds, with no energies: 4 s on 4 vCPUs (AMD EPYC).", "relaxations with a learned potential, and not DFT, 2 runs (140 to 148 atoms): 43 to 55 s each on one shared H100.", "checks of the proposed structures with the learned potential PET-MAD and D3(BJ), 2 runs (148 atoms): 54 to 309 s each on 8 vCPUs (Intel Xeon).", "r²SCAN+rVV10 relaxation in VASP, with the learned potential PET-MAD choosing the steps (126 atoms): 904 s on 16 vCPUs (Intel Xeon).", "r²SCAN+rVV10 single point in VASP, after a rough start in RPBE, 14 runs (126 to 148 atoms): 349 to 828 s each on 32 vCPUs (AMD EPYC, Intel Xeon).", "r²SCAN+rVV10 relaxation of a molecule in VASP, with the learned potential PET-MAD choosing the steps, 4 runs (8 to 22 atoms): 93 to 2,821 s each on 8 vCPUs (AMD EPYC).", "r²SCAN+rVV10 single point of a molecule in VASP, after a rough start in RPBE, 3 runs (8 to 22 atoms): 91 to 206 s each on 8 vCPUs (AMD EPYC).", "r²SCAN+rVV10 search for saddles and their ends in VASP, with the learned potential PET-MAD choosing the steps (148 atoms): 21,567 s on 32 vCPUs (AMD EPYC).", "r²SCAN+rVV10 relaxation in VASP, with the learned potential PET-MAD choosing the steps, 10 runs (126 to 148 atoms): 661 to 1,462 s each on 32 vCPUs (AMD EPYC, Intel Xeon).", "search for the lowest product with the learned potential PET-MAD and D3(BJ) (148 atoms): 1,072 s on 16 vCPUs (AMD EPYC).", "relaxations with the learned potential PET-MAD and D3(BJ) (140 atoms): 407 s on 16 vCPUs (AMD EPYC).", "rev-vdW-DF2 single point of a molecule in VASP, after a rough start in RPBE, 2 runs (8 to 22 atoms): 43 to 99 s each on 8 vCPUs (AMD EPYC).", "RPBE single point of a molecule in VASP, after a rough start in RPBE, 2 runs (8 to 22 atoms): 26 to 57 s each on 8 vCPUs (AMD EPYC).", "HSE06-D3(BJ) single point of a molecule in VASP, after a rough start in RPBE, 2 runs (8 to 22 atoms): 32 to 80 s each on 8 vCPUs (AMD EPYC).", "rev-vdW-DF2 single point in VASP, after a rough start in RPBE, 5 runs (126 to 148 atoms): 343 to 1,588 s each on 16 vCPUs (AMD EPYC, Intel Xeon).", "RPBE single point in VASP, after a rough start in RPBE, 5 runs (126 to 148 atoms): 280 to 459 s each on 16 vCPUs (AMD EPYC, Intel Xeon).", "HSE06-D3(BJ) single point in VASP, after a rough start in RPBE, 5 runs (126 to 148 atoms): 1,376 to 1,754 s each on 32 vCPUs (AMD EPYC, Intel Xeon).", "r²SCAN+rVV10 force constants by finite differences in VASP, 5 runs (126 to 148 atoms): 4,076 to 18,802 s each on 32 vCPUs (AMD EPYC, Intel Xeon).", "r²SCAN+rVV10 force constants by finite differences in VASP, 2 runs (8 to 22 atoms): 1,062 to 4,542 s each on 8 vCPUs (AMD EPYC)."]}